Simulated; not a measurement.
{"formula": "MgRhAuIn", "space_group": "P4mm", "property": "Mössbauer parameters", "of": {"nucleus": "197Au"}, "method": {"name": "r²SCAN", "program": "dft", "known_error": "Those of linear gold(I) were 11 to 38% too small, and those of square-planar gold(III) up to 1.9 mm/s off, most of all where the measured one is near zero."}, "notes": ["Spin–orbit coupling is left out, which can move the gradients at and beside Au and In. In our tests it moved some heavy elements' by next to nothing, and Bi's in Bi₂Se₃ by over half.", "The line was fitted to shifts from −1.47 to +2.45 mm/s, so one outside that range may be further off."], "structure": {"cell": {"a": 3.242, "c": 6.483}, "sites": [["Mg", "1a", 0, 0, 0], ["Rh", "1b", 0.5, 0.5, 0.2333], ["Au", "1b", 0.5, 0.5, 0.7515], ["In", "1a", 0, 0, 0.4662]], "relaxed_in": "r²SCAN", "starting_structure": "a calculated one from the Alexandria database"}, "values": {"sites": {"Au": {"isomer_shift_mm_per_s": null, "quadrupole_splitting_mm_per_s": -0.88, "Vzz_1e21_V_per_m2": -8.33, "asymmetry": 0, "Vzz_axis": "along c (towards a neighbouring Rh)"}}}, "ground_state": {"method": "r²SCAN", "program": "dft", "energy_above_hull_meV_per_atom": 92, "magnetic_order": "none"}, "notes_on_the_results": {"notes": ["The parameters are for atoms at rest. Velocities are for the γ ray of 77.3 keV. The splitting has the sign of eQVzz, for the ground level's tabulated quadrupole moment Q of +547 mb (Stone, IAEA, INDC(NDS)-0833, 2021).", "At Au the isomer shift comes out as +3.53 mm/s.", "By Löwdin's projections in the DFT code, Au's d orbitals hold 9.75 electrons, and dxy + dx²−y² − (dxz + dyz)/2 − dz² is 0.00, with z along the axis of Vzz. These counts move charge from anions to cations, so they compare only between sites with like neighbours, and to about 0.03 electron. A positive imbalance makes Vzz more positive, but uneven p orbitals, which aren't counted, often outweigh it.", "The isomer shift is against a source in Pt, from the density at the nucleus by a straight line that is fitted to the measured shifts of 12 sites. It misses those by nearly a fifth of their range, so the shift isn't given as a value."]}, "run_times": {"this_property": ["r²SCAN single point with electric field gradients (4 atoms, 13,824 k-points): 2.7 min on 4 vCPUs (Intel Xeon).", "r²SCAN single point with electric field gradients on a coarser k-mesh as a check (4 atoms, 5,776 k-points): 55 s on 4 vCPUs (Intel Xeon).", "r²SCAN single point (4 atoms, 3,072 k-points): 24 s on 4 vCPUs (AMD EPYC).", "Together these used 16 vCPU-minutes."]}}